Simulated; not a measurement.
{"formula": "TlSbO3", "space_group": "P-31c", "property": "band gap", "method": {"name": "HSE06, without phonons or spin–orbit coupling, but for the values that name the coupling", "program": "dft", "known_error": "In our tests on 31 oxides and halides of Zn, Cd, Ga, In, Ge, Sn or Sb, HSE06's gap was nearly always narrower than the measured one, by 0.55 eV on average."}, "notes": ["HSE06's band edges were sought on its k-mesh, at points where the ground state's bands lie at or near their edges, and where its own levels pointed to a narrower gap. So a place that symmetry doesn't fix is usually taken from those bands, and is only rough.", "The change that spin–orbit coupling makes to the gap is from HSE06 made self-consistent with it.", "Coordinates of k are in the reciprocal axes of the conventional cell."], "values": {"band_gap_eV": 3.24, "gap_type": "indirect", "valence_top_at": "Γ", "conduction_bottom_at": "near k = (0.13, 0, 0)", "least_direct_gap_eV": 3.28, "least_direct_gap_at": "Γ", "band_gap_with_spin_orbit_eV": 3.17, "least_direct_gap_with_spin_orbit_eV": 3.22}, "structure": {"cell": {"a": 5.322, "c": 14.044}, "sites": [["Tl", "4f", "1/3", "2/3", 0.5628], ["Sb", "2a", 0, 0, 0.25], ["Sb", "2c", "1/3", "2/3", 0.25], ["O", "12i", 0.0477, 0.3333, 0.1711]], "relaxed_in": "r²SCAN+rVV10", "starting_structure": "a calculated one from the Open Quantum Materials Database"}, "ground_state": {"method": "r²SCAN+rVV10", "program": "dft", "energy_above_hull_meV_per_atom": 0, "band_gap_eV": 2.73, "band_gap_with_spin_orbit_eV": 2.66, "magnetic_order": "none"}, "notes_on_the_results": {"notes": ["At their nearest, the two edges' k-points lie 0.17 Å⁻¹ apart."]}, "run_times": {"this_property": ["HSE06 single point with band energies, 2 runs (20 atoms): 14 s (12 k-points, bands at 1 k-point) and 43 s (48 k-points, bands at 3 k-points) on 16 vCPUs (AMD EPYC).", "HSE06+SOC single point with band energies (20 atoms, 12 k-points, bands at 1 k-point): 62 s on 32 vCPUs (AMD EPYC).", "Together these used 48 vCPU-minutes."]}}